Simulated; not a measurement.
{"formula": "SiAs2", "space_group": "Pa-3", "property": "relaxed structure and ground state", "method": {"name": "r²SCAN+D3", "program": "dft", "in_general": "The crystal is relaxed with density functional theory in a plane-wave PAW code, using r²SCAN+D3, with spin. That is r²SCAN, a meta-GGA functional, with the D3(BJ) correction for dispersion forces. DFT starts from a learned potential's guess (PET-MAD or PET-OMat) where that lies near the starting structure, and from the starting structure too where the guess goes far. A few collinear magnetic orders are tried wherever a moment survives, and the relaxation keeps the starting symmetry unless such an order lowers it. All this is at 0 K, for perfectly ordered crystals, without zero-point energy, spin–orbit coupling or a Hubbard U. D3 adds an attraction between pairs of atoms, whose strength goes by their elements and their numbers of neighbours. It is used with Becke–Johnson damping and without its three-body term. D4 has one, but its pair terms differ too, since they depend on charges and have other fitted numbers. In the binding between layers, chains or molecules, that difference outweighed the triples in about half of 38 crystals that we compared. For some elements the pairs' strength can change abruptly with the number of neighbours, which put steps of up to 75 meV per atom in the energies of their measured crystals as we scaled the cells. Such steps turned up with Cr, Mn, Fe, Co, Ni, Ge, Mo, Tc, Ru, Pd, In, Sn, W, Re, Tl and Pb, though seldom with some of them."}, "values": {"volume_Å3_per_atom": 18.13, "density_g_per_cm3": 5.43, "formation_energy_eV_per_atom": -0.007, "band_gap_eV": 0.0, "magnetic_order": "none"}, "structure": {"cell": {"a": 6.015}, "sites": [["Si", "4a", 0, 0, 0], ["As", "8c", 0.385, 0.385, 0.385]], "relaxed_in": "r²SCAN+D3", "starting_structure": "a calculated one from the Materials Project", "before_relaxation": {"space_group": "Pa-3", "cell": {"a": 6.104}, "sites": [["Si", "4a", 0, 0, 0], ["As", "8c", 0.3843, 0.3843, 0.3843]]}}, "notes_on_the_results": {"notes": ["Relaxed SiAs₂: space group Pa-3, 12 atoms in the primitive cell, 18.13 Å³ per atom, 5.43 g/cm³", "Neighbours: Si has 6 As at 2.51 Å [SiAs₆ octahedron, angles 86 to 94°]. As has 1 As at 2.40 Å and 3 Si at 2.51 Å.", "Formation energy: −0.007 eV per atom, from Si (space group Fd-3m) and grey As (space group R-3m).", "Magnetism: no moments survive from a start with parallel spins.", "Band gap (r²SCAN+D3): none, so it is a metal. Its electrons could fill whole bands, but these overlap the next by at least 0.75 eV. The density of states at the Fermi level, averaged over about 0.1 eV, is 0.15 per eV per atom."]}, "run_times": {"this_calculation": ["r²SCAN+D3 single point, 4 runs (12 atoms): from 6 s (54 k-points, spin-polarised) to 12 s (128 k-points, spin-polarised, light settings) on 4 vCPUs, summing to 34 s.", "r²SCAN+D3 relaxation (12 atoms, 250 k-points, 5 steps): 12 s on 16 vCPUs (Intel Xeon).", "r²SCAN+D3 single point with band energies (12 atoms, 250 k-points, bands at 69 k-points): 6 s on 16 vCPUs (AMD EPYC).", "s-dftd3, D3 dispersion energies at several volumes (12 atoms): 1 s on 4 vCPUs (AMD EPYC).", "Together these used 7.1 vCPU-minutes."]}}